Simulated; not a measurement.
{"formula": "Cs3AuGe4", "space_group": "Pmmn", "property": "electronic permittivity and Born charges", "method": {"name": "HSE06 perturbation theory, with the ions held, on the structure from r²SCAN", "program": "dft", "known_error": "In our tests of HSE06 on 19 crystals without moments, the electronic permittivity was typically 2% from the measured one, and at worst 35% too low."}, "notes": ["The indices and the reflectance, at normal incidence, hold well below the gap and above the vibrations, and the polarisability is by Clausius and Mossotti's relation. A single permittivity is a mean over directions, and the single index and the reflectance follow from the mean electronic permittivity. The principal indices are listed lowest first, and the birefringence is their spread.", "Tensors have x along a and y in the plane of a and b, and a Born tensor is that of the atom at its site's listed position, with a row for each direction of the field. An element's sites are numbered in the structure's order.", "The structure's stability wasn't tested in HSE06.", "The values leave out spin–orbit coupling.", "The remaining notes are on the crystal's structure and ground state.", "In an intermetallic compound, boride, carbide or silicide of a transition metal, the gap in r²SCAN can be too wide as well as too narrow.", "With spin–orbit coupling a gap in r²SCAN is usually too narrow, so it needn't be nearer the real one than the gap without."], "caution": "Some of these results are doubtful; see the notes after them.", "structure": {"origin_choice": 2, "cell": {"a": 7.268, "b": 13.158, "c": 6.162}, "sites": [["Cs", "2a", 0.25, 0.25, 0.0675], ["Cs", "4e", 0.25, 0.0159, 0.6572], ["Au", "2b", 0.25, 0.75, 0.8027], ["Ge", "4e", 0.25, 0.6461, 0.1658], ["Ge", "4f", 0.5636, 0.25, 0.564]], "relaxed_in": "r²SCAN", "starting_structure": "a measured one from the Crystallography Open Database"}, "values": {"electronic_permittivity": 7.42, "refractive_index": 2.72, "principal_refractive_indices": [2.298, 2.351, 3.386], "birefringence": 1.088, "reflectance_below_the_gap": 0.214, "electronic_polarisability_Å3_per_formula_unit": 47.9, "electronic_permittivity_tensor": [[5.53, 0, 0], [0, 5.28, 0], [0, 0, 11.5]], "born_charges_e": [{"site": "Cs1", "mean": 1.44, "tensor": [[2.04, 0, 0], [0, 0.9, 0], [0, 0, 1.38]]}, {"site": "Cs2", "mean": 1.18, "tensor": [[1.0, 0, 0], [0, 1.66, 0.08], [0, 0.16, 0.89]]}, {"site": "Au", "mean": -0.2, "tensor": [[-0.69, 0, 0], [0, -0.71, 0], [0, 0, 0.79]]}, {"site": "Ge1", "mean": -0.9, "tensor": [[-0.59, 0, 0], [0, -1.13, -0.05], [0, -0.4, -0.99]]}, {"site": "Ge2", "mean": -0.9, "tensor": [[-1.09, 0, 0.03], [0, -0.62, 0], [-0.43, 0, -0.98]]}]}, "ground_state": {"method": "r²SCAN", "program": "dft", "energy_above_hull_meV_per_atom": 0, "magnetic_order": "none"}, "notes_on_the_results": {"notes": ["Those differ slightly, which adds to the error of any difference between the runs, and can by itself fail a check.", "The field's first k-mesh was too coarse, so HSE06's response is from a finer one.", "Where the gap without exact exchange is narrow or closed, as it is here, HSE06's electronic permittivity can be far off."]}, "run_times": {"this_property": ["HSE06 single point (16 atoms, 18 k-points): 35 s on 16 vCPUs (AMD EPYC).", "HSE06 DFPT permittivity and Born charges with their ground state (16 atoms, 18 k-points): 33 min on 32 vCPUs (AMD EPYC).", "r²SCAN DFPT permittivity and Born charges with their ground state (16 atoms, 18 k-points): 3.0 min on 16 vCPUs (AMD EPYC).", "r²SCAN DFPT permittivity and Born charges with their ground state (16 atoms, 48 k-points, 168-point k-mesh for the density and further k-points of its own for the field's response): 2.9 min on 16 vCPUs (AMD EPYC).", "HSE06 DFPT permittivity and Born charges with their ground state (16 atoms, 64 k-points, further k-points of its own for the field's response): 14 min on 32 vCPUs (AMD EPYC).", "Together these used 27 vCPU-hours."]}}